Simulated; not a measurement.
{"step": "SiCl2* → SiCl* + Cl*", "covered_by": "O*, 16 in the cell, or 11.8 a nm²", "face": "Mo₃Si(110)", "about": "Part of a network of reactions for the thermal atomic layer deposition of Mo3Si on itself. The slab was cut from the crystal at rev-vdW-DF2's lattice (a = 4.891 Å), and is 6.7 Å thick, with its lowest 44% of atoms held and Si outermost. In rev-vdW-DF2 it had the lowest surface energy of 15 endings of 5 low-index faces that aren't polar, each in its smallest cell, at chemical potentials midway between those of the film's equilibria with its two neighbouring solids. In rev-vdW-DF2's tests of this slab with Cl, CO and an adatom, a finer k-mesh than the energies' moved an energy of adsorption by up to 0.008 eV (0.5%), a wider cell (where the site was the same) by 0.005 eV (0.3%), and more held layers by 0.05 eV (3.1%), where the percentages are of those energies' mean size.", "method": "Plane-wave PAW DFT in our DFT code. rev-vdW-DF2 made the structures and vibrations, from starts that learned potentials proposed, and r²SCAN+rVV10, optB88-vdW and RPBE are single points on those structures. optB88-vdW is close kin to rev-vdW-DF2, so their agreement shows little. RPBE has no dispersion, so it binds large fragments too weakly, to the slab and to each other. A star marks what is adsorbed. Energies are electronic, with no zero-point energy unless they say so. PET-MAD ran with D3 dispersion. The slab is Mo48Si24, with its lowest 32 atoms held, in a cell of 1.35 nm² by 22.5 Å, with a dipole correction. Its k-mesh is 2×2 shifted for structures and 3×3 shifted for energies, which are extrapolated from a Gaussian smearing of 0.2 eV. Each energy had a search for lower electronic states. rev-vdW-DF2's also tested for a magnet, and the other methods have spin only where it found one. In a bond or a structure the slab's atoms are marked (s) and the layer's (l), and z is from the slab's highest atom under the layer alone. Atoms count as bonded within 1.22 times the sum of their covalent radii plus 0.1 Å, and hollows of different stacking aren't told apart. Wavenumbers are with the slab held still, so by the reduced mass the stretch of a bond to one of its atoms is too low, by up to about half where that atom is much the lighter. The layer is held still too, so the stretch of a heavy atom's bond to one of its light atoms can be several times too low. The layer's copies are spectators, and whatever the equation names is added to them. Every structure has that same count, which stay whole on the slab but are arranged anew, and its energy is taken against the layer alone, as its own search arranged it, which needn't be the lowest way. What is added can squeeze the spectators into the rest of a small cell, which can cost more than on a wide face at this coverage. Only a metal atom that is added, bare or in a complex, may bond to spectators, and not if one of its ligands is their like. Any other bond to one counts as another species, and so as another step. Whether such a layer would form, or last at a process's temperature, isn't tested here. Each reactant and product is at its lowest found, in a cell of its own with the whole layer.", "the_layer_alone_in_rev-vdW-DF2": {"copies_by_their_bonds": {"O to 2 Mo and 1 Si": 14, "O to 2 Si": 2}, "it_rebuilds_the_face": "It moves atoms of the slab by up to about 1.1 Å."}, "search": "The learned potential PET-MAD began 18 scans and 40 guesses with the bonds half made, tried tops in 96 further arrangements of the spectators, and refined the lowest. DFT tried 3 of its lowest paths, and a lower one may exist. Moves between sites, of the spectators too, are taken to be faster than the step.", "known_errors": ["Against 15 barriers of small molecules on Ru, Rh, Ir and NiAl, derived from measurements (three are those of functionals that match molecular beams, one of them RPBE), the mean absolute error was 0.41 eV (46% of the mean size) in rev-vdW-DF2, 0.50 (55%) in r²SCAN+rVV10, 0.35 (39%) in optB88-vdW and 0.16 (18%) in RPBE. On average rev-vdW-DF2 put the 7 from the gas 0.56 eV (77%) too low, the 5 splittings on the surface 0.29 eV (31%) too low and the 3 recombinations 0.28 eV (22%) too high. In rev-vdW-DF2, 29 differences between them of over 0.2 eV (0.87 on average) were 58% off, and 86% had the right sign. So rev-vdW-DF2 missed our pass mark (0.2 eV and 25%, with differences under 50% off and 85% right in sign). RPBE met it. Trends between faces are barely tested. No measured case had a halogen, a precursor or a large ligand, or was on Mo or a silicide.", "That check is of clean faces. Among spectators only two values were checked, water's binding among O on Ru and CO's barrier to burning among O on Rh (with 0.44 of a layer, against the measured 0.5), and the mean absolute error was 0.18 eV (20% of the mean size) in rev-vdW-DF2, 0.33 (37%) in r²SCAN+rVV10, 0.18 (21%) in optB88-vdW and 0.27 (30%) in RPBE. These are too few for a pass.", "A lower arrangement may exist. A fragment that is no step's reactant has seldom had such a start.", "Of 161 random states and tops on covered faces, a search twice as long from another seed found one lower by over 0.1 eV for 29 (18%), by 1.12 eV at most, and only a higher one for 25. It found one for 1 of the 2 that had none.", "In 14 random cases with no spin in the narrower cells, VASP's r²SCAN+rVV10 gave the saddles' heights over their two ends within 0.008 eV of this program's on average (1.0% of their mean size), and 0.04 eV at worst."], "outcome": "The top is a saddle that was converged on DFT's forces, with a negative curvature along its mode. DFT relaxations from its two sides gave the structures before and after it. Those could stop at 0.05 eV/Å, so either may be a shelf and no true minimum.", "top_above_the_reactants_eV": {"covered": {"rev-vdW-DF2": 0.46, "r²SCAN+rVV10": 0.56, "optB88-vdW": 0.46, "RPBE": 0.62, "range": "0.16 eV, 30% of their mean size (0.10 eV without RPBE)"}, "clean": {"rev-vdW-DF2": 0.42, "r²SCAN+rVV10": 0.46, "optB88-vdW": 0.44, "RPBE": 0.31}}, "top_above_the_free_molecule_eV": {"covered": {"r²SCAN+rVV10": -1.76, "optB88-vdW": -1.39, "RPBE": -0.41, "signs": "agree"}, "clean": {"rev-vdW-DF2": -1.96, "r²SCAN+rVV10": -2.21, "optB88-vdW": -1.89, "RPBE": -1.35}}, "top_above_the_products_eV": {"covered": {"rev-vdW-DF2": 0.3, "r²SCAN+rVV10": 0.52, "optB88-vdW": 0.27, "RPBE": 0.44, "range": "0.25 eV, 65% of their mean size (0.25 eV without RPBE)"}, "clean": {"rev-vdW-DF2": 0.41, "r²SCAN+rVV10": 0.48, "optB88-vdW": 0.39, "RPBE": 0.33}}, "reaction_energy_eV": {"covered": {"rev-vdW-DF2": 0.17, "r²SCAN+rVV10": 0.04, "optB88-vdW": 0.19, "RPBE": 0.17, "range": "0.15 eV, 105% of their mean size (0.15 eV without RPBE)", "signs": "agree"}, "clean": {"rev-vdW-DF2": 0.01, "r²SCAN+rVV10": -0.02, "optB88-vdW": 0.05, "RPBE": -0.03}}, "rise_of_the_top_from_the_clean_face_eV": {"r²SCAN+rVV10": 0.45, "optB88-vdW": 0.5, "RPBE": 0.94, "signs": "agree"}, "rates": {"about": "By transition-state theory, at kT/h over the highest in free energy of the top and the two sides, with no tunnelling, diffusion or count of equivalent paths. Where two fragments meet, a constant is per site, and is to be multiplied by both coverages. The adsorbate's atoms vibrate harmonically on a rigid slab, with imaginary modes and those under 50 cm⁻¹ raised to that, which understates the entropy of what is loosely bound. They leave out the layer's own vibrations and the entropy of its arrangements.", "°C": [200, 300, 400], "forward": {"rev-vdW-DF2_zero_point_change_to_the_top_eV": -0.01, "rev-vdW-DF2_prefactor_over_the_top_at_300_°C_per_s": "1.3e+12", "log10_rate_constant_per_s": {"rev-vdW-DF2": [7.3, 8.1, 8.7], "r²SCAN+rVV10": [6.3, 7.3, 8.1], "optB88-vdW": [7.3, 8.2, 8.8], "RPBE": [5.7, 6.8, 7.6], "range": [1.6, 1.4, 1.2], "range_without_RPBE": [1.0, 0.9, 0.7]}}, "backward": {"rev-vdW-DF2_zero_point_change_to_the_top_eV": -0.01, "rev-vdW-DF2_prefactor_over_the_top_at_300_°C_per_s": "3.6e+12", "log10_rate_constant_per_s": {"rev-vdW-DF2": [9.5, 10.0, 10.4], "r²SCAN+rVV10": [7.2, 8.1, 8.8], "optB88-vdW": [9.8, 10.3, 10.6], "RPBE": [7.9, 8.8, 9.3], "range": [2.6, 2.2, 1.8], "range_without_RPBE": [2.6, 2.2, 1.8]}}, "from_the_gas": {"about": "Of an ideal gas that is trapped at every collision, and then either leaves or takes this step, on 15 sites a nm². It assumes a free way to where the path begins, which may be a ready hole in the layer, so the real chance may be orders of magnitude lower.", "collisions_per_site_and_s_at_10_Pa": [8100.0, 7400.0, 6800.0], "log10_chance_per_collision_if_the_way_in_is_free": {"rev-vdW-DF2": [0.0, 0.0, 0.0], "r²SCAN+rVV10": [0.0, 0.0, 0.0], "optB88-vdW": [0.0, 0.0, 0.0], "RPBE": [-1.3, -1.8, -2.2], "range": [1.3, 1.8, 2.2], "range_without_RPBE": [0.0, 0.0, 0.0]}}}, "in_rev-vdW-DF2": {"apart": {"SiCl2*": "Si to 1 Mo", "Cl*": "Cl to 1 Si", "SiCl*": "Si to 3 Mo and 3 Si"}, "along_the_path": {"before": {"eV_against_the_top_on_the_structures_mesh": -0.05, "parting_Si2–Cl3_Å": 2.23, "bonded": "Si to 1 Mo and 1 Si; Cl to 1 Si"}, "top": {"eV_against_the_top_on_the_structures_mesh": 0.0, "parting_Si2–Cl3_Å": 2.71, "bonded": "Si to 1 Mo and 2 Si; Cl to 1 Si"}, "after": {"eV_against_the_top_on_the_structures_mesh": -0.19, "parting_Si2–Cl3_Å": 3.77, "bonded": "Si to 2 Mo and 2 Si; Cl to 1 Si"}}, "at_the_top": {"bonds_to_the_slab_Å": {"Si2–Si(s)": [2.37, 2.87], "Si2–Mo(s)": [2.39], "Cl3–Si(s)": [2.17]}, "own_bonds_Å": {"Cl1–Si2": 2.02, "Si2–Cl3": 2.71}, "bader_charge_e": -0.42, "bader_charges_e": {"Cl1": -0.67, "Si2": 0.91, "Cl3": -0.66}, "work_function_eV": {"the_layer_alone": 5.89, "with_it": 5.62}, "wavenumbers_cm-1": "26 62 79 104 143 216 242 300 612", "to_the_nearest_spectators_Å": ["Si2–O(l) 3.12", "Cl3–O(l) 3.15", "Si2–O(l) 3.25"], "structure_Å": "Cl1 0.00 0.00 2.82; Si2 -0.79 0.61 1.06; Cl3 -2.42 2.49 2.13; Mo(s) -0.67 1.57 -1.12; Si(s) -2.10 -0.64 -0.47; Si(s) 1.58 0.82 -0.54; Si(s) -2.45 3.13 0.06; O(l) -0.82 3.47 -0.17; O(l) -3.20 4.60 -0.09; O(l) -3.69 -0.26 -0.13"}}, "doubts": ["The barrier to getting through the layer from the gas has no estimate here, and may be what limits this step.", "Some of these results are doubtful; see the notes after them."], "notes_on_the_results": {"doubts": ["SiCl2*, with the layer, moves an atom of the slab by about 1.17 Å, so it doesn't simply lie on the face as that was cut.", "Cl*, with the layer, moves an atom of the slab by about 1.52 Å, so it doesn't simply lie on the face as that was cut.", "SiCl*, with the layer, moves an atom of the slab by about 1.11 Å, so it doesn't simply lie on the face as that was cut.", "In rev-vdW-DF2 1 of 6 starts of SiCl* didn't stay as they were. The lowest of those bonded to a spectator, or changed or pushed off one, 0.64 eV below the given state, which may be short-lived.", "On a rigid slab the saddle has no imaginary mode, so its lowest one is left out of the rates.", "The top, with the layer, moves an atom of the slab by about 1.26 Å, so it doesn't simply lie on the face as that was cut."]}, "run_times": ["a search for a fragment's layers with the learned potential PET-MAD (104 atoms): 3,660 s on 16 vCPUs (AMD EPYC).", "anneals by molecular dynamics, and relaxations with a learned potential, and not DFT (88 atoms): 90 s on one shared H100.", "relaxations with a learned potential, and not DFT (88 atoms): 2 s on one shared H100.", "rev-vdW-DF2 relaxation of a slab in our DFT code, 5 runs (88 atoms): 59 to 128 s each on 16 vCPUs (AMD EPYC).", "rev-vdW-DF2 single point on a slab in our DFT code, with a search for lower electronic states, 3 runs (88 to 91 atoms): 33 to 503 s each on 16 vCPUs (AMD EPYC).", "a search for a fragment's poses with the learned potential PET-MAD (75 atoms): 285 s on 16 vCPUs (AMD EPYC).", "a search for a step's saddles with the learned potential PET-MAD, 2 runs (75 to 91 atoms): 618 to 2,866 s each on 16 vCPUs (AMD EPYC, Intel Xeon).", "a search for a fragment's poses among spectators with the learned potential PET-MAD (91 atoms): 1,108 s on 16 vCPUs (Intel Xeon).", "rev-vdW-DF2 search for a saddle and its ends in our DFT code, with the learned potential PET-MAD choosing the steps (91 atoms): 674 s on 16 vCPUs (AMD EPYC).", "r²SCAN+rVV10 single point on a slab in our DFT code, with a search for lower electronic states, 2 runs (88 to 91 atoms): 158 to 220 s each on 16 vCPUs (AMD EPYC).", "optB88-vdW single point on a slab in our DFT code, with a search for lower electronic states, 2 runs (88 to 91 atoms): 63 to 159 s each on 16 vCPUs (AMD EPYC, Intel Xeon).", "RPBE single point on a slab in our DFT code, with a search for lower electronic states, 2 runs (88 to 91 atoms): 39 to 64 s each on 16 vCPUs (AMD EPYC).", "rev-vdW-DF2 force constants of an adsorbate by finite differences in our DFT code (91 atoms): 279 s on 16 vCPUs (AMD EPYC)."]}